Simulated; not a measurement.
{"formula": "Ba2GeTe2S2", "space_group": "P2_1/m", "property": "band gap", "method": {"name": "HSE06, without phonons or spin–orbit coupling, but for the values that name the coupling", "program": "dft", "known_error": "In our tests on 150 semiconductors to which it gave 1 to 4 eV, HSE06 missed the measured gap by 0.3 eV on average, and was up to about 1 eV too narrow in ionic ones."}, "notes": ["The change that spin–orbit coupling makes to the gap is from HSE06 made self-consistent with it.", "In our tests on 16 gaps under 4 eV, HSE06 with the coupling was 0.2 eV narrower than measured on average, and it can be 1 eV narrower in an ionic crystal.", "Coordinates of k are in the reciprocal axes of the conventional cell."], "values": {"band_gap_eV": 1.61, "gap_type": "indirect", "valence_top_at": "Γ", "conduction_bottom_at": "zone-boundary point k = (0.5, 0, 0)", "least_direct_gap_eV": 1.79, "least_direct_gap_at": "Γ", "band_gap_with_spin_orbit_eV": 1.49, "least_direct_gap_with_spin_orbit_eV": 1.66}, "structure": {"cell": {"a": 7.319, "b": 7.034, "c": 9.111, "beta": 108.2}, "sites": [["Ba", "2e", 0.2117, 0.25, 0.0529], ["Ba", "2e", 0.2097, 0.25, 0.5521], ["Ge", "2e", 0.7841, 0.25, 0.1963], ["Te", "2e", 0.6121, 0.25, 0.4032], ["Te", "2e", 0.6139, 0.25, 0.9036], ["S", "4f", 0.0144, 0.504, 0.7519]], "relaxed_in": "r²SCAN+rVV10", "starting_structure": "a calculated one from the Open Quantum Materials Database"}, "ground_state": {"method": "r²SCAN+rVV10", "program": "dft", "energy_above_hull_meV_per_atom": 0, "band_gap_eV": 1.15, "band_gap_with_spin_orbit_eV": 1.05, "magnetic_order": "none"}, "run_times": {"this_property": ["HSE06 single point with band energies (14 atoms, 36 k-points, bands at 5 k-points): 26 s on 32 vCPUs (AMD EPYC).", "HSE06 single point with band energies (14 atoms, 12 k-points, bands at 1 k-point): 49 s on 16 vCPUs (Intel Xeon).", "HSE06+SOC single point with band energies (14 atoms, 12 k-points, bands at 1 k-point): 76 s on 32 vCPUs (AMD EPYC).", "Together these used 67 vCPU-minutes."]}}